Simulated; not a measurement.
{"formula": "Rb2Cu2TiS4", "space_group": "P4_2/mcm", "property": "each d shell's own U and V, and the gap and moments with them", "method": {"name": "linear response for U and V, starting from the crystal as relaxed in r²SCAN", "program": "dft", "settings": {"element": "Ti"}, "run_in": "PBEsol+U+V", "as_run": ["The DFT code calculated U and V by linear response in PBEsol, without spin and with no atom moved, and repeated that until they were self-consistent."], "by_quantity": ["band gap: PBEsol with its own U and V"], "in_general": "U, the repulsion within a d shell, and V, that with the ligands' p shells, come from their occupations' response to shifted levels, self-consistently in PBEsol, on the ground state's structure and magnetic order. A U belongs to its functional and orbitals, here the 2+ ions'. Gaps missed measured ones by 0.7 eV on average. A 3d oxide's valence top can be falsely O p, as in LiCoO₂. The DFT code calculates the states, their responses and each U and V. Our own scripts take means, gaps and orbitals' shares from its outputs, and the middle of any V that it gives only as a range.", "caveats": ["U and V are calculated, but the orbitals on which they act were chosen here partly for giving gaps nearer to some measured ones, perhaps including this crystal's."]}, "notes": ["The DFT code calculated U and V by linear response in PBEsol, without spin and with no atom moved, and repeated that until they were self-consistent.", "The d shell is full on Cu, which gets no U, since a full shell barely responds."], "values": {"mean_U_by_linear_response_in_eV": 4.68, "mean_V_to_the_ligands_by_linear_response_in_eV": 0.35, "band_gap_by_PBEsol+U+V_in_eV": 1.73, "largest_moment_of_an_atom_by_PBEsol+U+V_in_μB": 0, "d_share_of_the_valence-band_top_by_PBEsol+U+V_in_%": 45}, "structure": {"cell": {"a": 5.591, "c": 13.294}, "sites": [["Rb", "4i", 0.2611, 0.2611, 0], ["Cu", "4e", 0, 0.5, 0.25], ["Ti", "2b", 0, 0, 0.25], ["S", "8o", 0.2387, 0.2387, 0.3454]], "relaxed_in": "r²SCAN", "starting_structure": "a measured one from the Crystallography Open Database"}, "notes_on_the_results": {"notes": ["U: Ti 4.68 eV. V: Ti–S 0.35 eV at 2.27 Å.", "Raising the d levels of one Ti atom drives electrons out of its shell at 0.693 per eV with the potential held, and at 0.163 once the other electrons have responded. U is roughly the difference of those two rates' reciprocals.", "Occupations of the natural d orbitals, out of 1: Ti, 2.46 electrons, 0.29 × 2, 0.27, 0.20, 0.17 of each spin.", "Band gap: U and V give 1.73 eV, the same U alone gives 1.65 eV, and plain PBEsol gives 1.61 eV.", "Within 0.3 eV of the k-mesh's band edges, the valence band is 52% S p and 43% Cu d, and the conduction band 47% Ti d, 10% S p and 42% other orbitals. Here d is counted on the 2+ ions' orbitals, and the other orbitals are all the rest, such as s bands and the other cations' empty shells."]}, "run_times": {"this_calculation": ["PBEsol+U+V self-consistent Hubbard parameters by DFPT with ground states and bands (18 atoms, 4 k-points, 9-point q-mesh): 2.2 min on 16 vCPUs (AMD EPYC)."]}}